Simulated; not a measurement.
{"formula": "Na2SiO3", "space_group": "Cmc2_1", "property": "relaxed structure and ground state", "method": {"name": "LDA", "program": "dft", "in_general": "The crystal is relaxed with density functional theory in a plane-wave PAW code, using LDA, the local density approximation, with spin. DFT starts from a learned potential's guess (PET-MAD or PET-OMat) where that lies near the starting structure, and from the starting structure too where the guess goes far. A few collinear magnetic orders are tried wherever a moment survives, and the relaxation keeps the starting symmetry unless such an order lowers it. All this is at 0 K, for perfectly ordered crystals, without zero-point energy, spin–orbit coupling, a Hubbard U or long-range dispersion forces.", "caveats": ["Its PAW files were made for PBE, and in tests two programs' LDA formation energies typically differed by 0.01 eV per atom, and by 0.02 in oxides."]}, "structure": {"cell": {"a": 10.376, "b": 5.986, "c": 4.726}, "sites": [["Na", "8b", 0.1659, 0.1614, 0], ["Si", "4a", 0, 0.3403, 0.4609], ["O", "4a", 0, 0.4103, 0.1174], ["O", "8b", 0.1314, 0.2093, 0.5194]], "relaxed_in": "LDA", "starting_structure": "a measured one from the Crystallography Open Database", "before_relaxation": {"space_group": "Cmc2_1", "cell": {"a": 10.43, "b": 6.02, "c": 4.81}, "sites": [["Na", "8b", 0.166, 0.161, 0], ["Si", "4a", 0, 0.334, 0.437], ["O", "4a", 0, 0.423, 0.105], ["O", "8b", 0.13, 0.214, 0.5]]}}, "values": {"volume_Å3_per_atom": 12.23, "density_g_per_cm3": 2.76, "formation_energy_eV_per_atom": -2.618, "band_gap_eV": 4.04, "least_direct_gap_eV": 4.38, "magnetic_order": "none"}, "measured": ["Measured at an unlisted temperature: a = 10.430 Å, b = 6.020 Å and c = 4.810 Å (Grund and Pizy, Acta Crystallographica 5, 837, 1952; COD 2310858). The relaxed volume is 2.8% smaller. In the measured cell, the relaxed fractional coordinates put every atom within 0.08 Å of its measured place."], "notes_on_the_results": {"notes": ["Relaxed Na₂SiO₃: space group Cmc2_1, 12 atoms in the primitive cell, 12.23 Å³ per atom, 2.76 g/cm³", "Neighbours: Na has 5 O at 2.24 to 2.50 Å [distorted NaO₅ trigonal bipyramid]. Si has 4 O (2 at 1.60, 1 at 1.67 and 1 at 1.68 Å) [SiO₄ tetrahedron, angles 102 to 117°]. O1 has 2 Si at 1.67 and 1.68 Å (131° apart) and 2 Na at 2.34 Å. O2 has 1 Si at 1.60 Å and 4 Na at 2.24 to 2.50 Å. The shortest Na–Si distance is 2.98 Å, Si–Si 3.04 Å and Na–Na 3.05 Å.", "Formation energy: −2.618 eV per atom, from bcc Na (space group Im-3m), Si (space group Fd-3m) and O₂ molecules.", "Magnetism: no moments survive from a start with parallel spins.", "Band gap (LDA): 4.04 eV, indirect, from the zone-boundary point k = (0, 0, 0.5) to Γ. The least direct gap is 4.38 eV, at Γ. Here k is in the reciprocal axes of the conventional cell."]}, "run_times": {"this_calculation": ["LDA single point, 2 runs (12 atoms): 9 s (72 k-points, spin-polarised) and 25 s (280 k-points) on 4 vCPUs (Intel Xeon).", "LDA relaxation (12 atoms, 72 k-points, 7 steps): 9 s on 4 vCPUs (Intel Xeon).", "LDA single point with band energies, 2 runs (12 atoms, 72 k-points): 5 s (bands at 8 k-points) and 15 s (bands at 85 k-points) on 4 vCPUs (Intel Xeon).", "Together these used 4.2 vCPU-minutes."]}}